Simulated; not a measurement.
{"series": "Guests put into the same voids of amorphous Ru₄₆W₂₈N₂₆, in which only the guest changes", "guest": "P", "host": "amorphous Ru₄₆W₂₈N₂₆", "what": "One extra P atom, put in turn into each cell's roomiest void and the roomiest that lies 4.5 Å or more from that, and the lowest way that was found out of the place in which it comes to rest. That can be the site of a host atom, which it has pushed away. These are single hops, often uphill or with neighbours moving too, and not a path across the film.", "method": "Plane-wave PAW DFT in our DFT code, in neutral cells at the host's own lattice, with a Gaussian smearing of 0.1 eV and no vibrational terms. r²SCAN relaxed the atoms to about 0.025 eV/Å, and ran climbing-image elastic bands to 0.06, at the one k-point (¼, ¼, ¼) and without the program's default test that a top has only one unstable direction. Its energies are single points with a search for lower electronic states, on a shifted 2×2×2 mesh, with a smooth cutoff centred on 510 eV, and are extrapolated to no smearing. PBEsol and RPBE have the same structures, scaled to the host's volume in that functional, with no relaxation or search of their own, so a very low barrier can come out negative. They start from r²SCAN's state, or for a foreign guest from V to Ni afresh, with a moment on it.", "search": "The learned potential PET-MAD-S 1.6 let the guest fall, up to six times, to any lower state that it found within 2 Å or behind a barrier under 0.3 eV. It then pulled it in up to 16 directions until it rested in a well 2 Å or more away, and relaxed up to six of those paths. r²SCAN ran up to four of the lowest. From r²SCAN's start, another learned potential then made bands to up to 32 points around the guest, and r²SCAN ran up to three of the lowest. Where r²SCAN met a lower start, both searches proposed again from there, for up to six rounds in all. r²SCAN's lowest band from the last start that moves the guest 1.8 Å or more is given, with any that ends in a well preferred.", "definitions": "The solution energy is the cell's with the guest, less the host's and that of an atom of the guest's element. Where the host relaxed to a lower state once the guest was taken out, that state is the reference (host_settled_by_eV). The barrier is the path's top over its start, and the top over the element is the sum of those two. Any settling of the glass along the path counts in its top and end. Where the guest's resting place includes the chief moves of a still lower state, which the same cell reached once a guest was taken out in another run, that one is the reference (host_settled_in_another_run_by_eV). An element's reference is its crystal, relaxed in each functional: black P, which swells by over 30% in RPBE. A rate is (kT/h) exp(−barrier/kT), with that prefactor assumed, for a guest that is already at the start. It ignores the hop back, and so is no rate of diffusion. Neighbours lie within 0.45 Å of the sum of the two covalent radii. Charges and volumes are Bader's, and are null where the program warned of unstable basins at or beside the guest, and for Be, whose charges proved erratic. Moments are Hirshfeld's, and in a host that is otherwise no magnet a small one on the cell alone may be an artefact. atoms_near lists those within 3.6 Å of the guest, by their x, y and z from it in Å. band is at the one k-point, and gives each image's distance of the guest from its start in Å, and its energy in eV. Of the other bands, an unfinished one was usually stopped as too high, so its top is no saddle, and one to no well ends under 0.05 eV below its top. band's_warnings are the program's own codes. estimated_change_at_a_relaxed_volume_eV comes from the pressures and the bulk modulus, and isn't included in any value.", "lab_check": "This missed its check. It rests on three loose measurements of Cu's activation energy, with a mark of 25% on average. The last probably includes the energy of solution, and our mean top over the element is 58% under it. We found no value that we could use for amorphous Ta–N, Ta–Si–N, Ti–Si–N, W–N or a carbide. In 32 scored cases in metallic glasses the same barrier was on average 53% off, and too low in all. So these single hops' barriers and rates shouldn't be taken for those of long-range diffusion. No solution energy was checked.", "known_errors": "Sites differ, so in nitrides and carbides a case's mean solution energy has a standard error of about 0.24 eV (34% of its typical size), and its mean barrier one of 0.23 eV (18%). In other hosts those are 0.16 eV (26%) and 0.18 eV (16%). A missed path leaves a barrier too high, and a missed site leaves a solution energy too high and usually its barrier too low. A settling of the glass that no run exposed counts as binding, and leaves a solution energy too low. The later rounds of the search lowered the first round's top by over 0.1 eV in 161 of 791 voids. In 5% of hops the motion across the top is chiefly the host's, so the barrier of the guest's own step may differ. In 15 cases, a search twice as hard from another seed moved 90 solution energies by a mean of 0.24 eV (31% of their mean size): 22 down and 14 up by over 0.1 eV, and at worst by 2.0. It moved 88 barriers by a mean of 0.29 eV (22% of their mean size): 22 down and 24 up by over 0.1 eV, and at worst by 2.5. It moved those 15 cases' mean barriers by a mean of 0.16 eV (12% of their mean size). Going from the one k-point to the mesh moved 1309 barriers of voids and vacancies by a mean of 0.05 eV (5% of their mean size), and a 3×3×3 mesh then moved 16 voids' barriers by a mean of 0.02 eV (1% of their mean size). VASP's r²SCAN, on the same structures, differed from 23 barriers by a mean of 0.005 eV (0.5% of their mean size). The test of a top's order left 13 voids' barriers unchanged, 12 of them in metallic glasses. Three more, in trial cells of nitrides, gave no comparison, as the repeat found a lower start. No larger cell was tried.", "the_host": {"cells": "3 periodic cells with no surface, chosen from four or five for a low energy and no strong Bragg peak, though so small a cell can be partly ordered or demixed. Learned potentials quenched them from the melt (NEP89, under 1 GPa, at about 9 and 30 K/ps; PET-MAD-S 1.6 at about 200 K/ps), with springs to keep hot anions from pairing. The learned PET-MAD-S 1.6 annealed each briefly and kept whichever of 400 or more local disturbances, swaps of unlike atoms among them, lowered it, and r²SCAN relaxed it to about zero stress. Such a glass can still settle further, and a deposited film can be more porous, less pure or crystalline.", "atoms_in_a_cell": {"N": 28, "Ru": 50, "W": 30}, "in_r²SCAN_without_spin": {"density_g_cm3": 13.04, "one_cell's_rough_bulk_modulus_GPa": 260, "states_at_the_Fermi_level_per_eV_and_atom": 0.58, "mean_Bader_charges_e": {"N": -1.32, "Ru": -0.07, "W": 1.34}}}, "over_the_voids": {"solution_energy_eV": {"count": 6, "mean": {"r²SCAN": -0.8, "PBEsol": -0.88, "RPBE": -0.49}, "r²SCAN's_range": [-1.28, -0.31], "r²SCAN's_standard_error": 0.15, "methods'_agreement_beyond_0.05_eV": {"on_each_member's_sign": {"agree": 5, "disagree": 0, "too_close_to_tell": 1}, "on_each_pair's_order": {"agree": 11, "disagree": 2, "too_close_to_tell": 2}}}, "barrier_eV": {"count": 6, "mean": {"r²SCAN": 0.96, "PBEsol": 0.89, "RPBE": 0.82}, "r²SCAN's_range": [0.6, 1.16], "r²SCAN's_standard_error": 0.08, "methods'_agreement_beyond_0.05_eV": {"on_each_member's_sign": {"agree": 6, "disagree": 0}, "on_each_pair's_order": {"agree": 8, "disagree": 3, "too_close_to_tell": 4}}}, "top_over_the_element_eV": {"count": 6, "mean": {"r²SCAN": 0.16, "PBEsol": 0.01, "RPBE": 0.32}, "r²SCAN's_range": [-0.14, 0.65], "r²SCAN's_standard_error": 0.11, "methods'_agreement_beyond_0.05_eV": {"on_each_member's_sign": {"agree": 1, "disagree": 1, "too_close_to_tell": 4}, "on_each_pair's_order": {"agree": 9, "disagree": 4, "too_close_to_tell": 2}}}}, "voids": [{"cell": 1, "solution_energy_eV": {"r²SCAN": -0.31, "PBEsol": -0.59, "RPBE": 0.01}, "barrier_eV": {"r²SCAN": 0.96, "PBEsol": 1.06, "RPBE": 0.77}, "top_over_the_element_eV": {"r²SCAN": 0.65, "PBEsol": 0.47, "RPBE": 0.77}, "end_over_start_eV": {"r²SCAN": -0.15, "PBEsol": -0.03, "RPBE": -0.4}, "log10_of_the_hop's_rate_per_s": {"100 °C": {"r²SCAN": -0.1, "PBEsol": -1.5, "RPBE": 2.5, "spread": 4.0}, "400 °C": {"r²SCAN": 5.9, "PBEsol": 5.2, "RPBE": 7.4, "spread": 2.2}}, "in_r²SCAN": {"start's_distance_from_the_void_Å": 1.2, "at_the_start": {"neighbours": {"Ru": {"count": 3, "shortest_Å": 2.44, "mean_Å": 2.5}, "W": {"count": 3, "shortest_Å": 2.61, "mean_Å": 2.69}}, "charge_e": -0.64, "volume_Å³": 17.8, "moment_μB": 0.0, "atoms_near": "Ru -1.90 0.44 1.46; Ru 2.12 1.08 0.66; Ru 2.10 -0.37 -1.45; W -0.53 2.56 0.00; W 1.19 -1.96 1.38; W -0.27 0.34 -2.74; N 0.75 -0.53 2.64; N -1.19 1.95 -1.86; N -3.00 -0.56 0.00; N 0.82 -1.38 -2.65; N 1.46 2.81 -0.01; W -2.76 0.88 -1.35; W 0.21 1.40 2.97; N 0.66 -3.29 -0.07; N -1.84 -2.91 -0.90"}, "host_atoms_displaced_over_1_Å_at_the_start": {"N": 2}, "rise_in_the_cell's_pressure_on_insertion_GPa": 0.85, "estimated_change_at_a_relaxed_volume_eV": {"solution_energy": -0.01, "barrier": -0.09}, "at_the_top": {"neighbours": {"Ru": {"count": 2, "shortest_Å": 2.17, "mean_Å": 2.44}, "W": {"count": 2, "shortest_Å": 2.53, "mean_Å": 2.8}}, "charge_e": -0.24, "volume_Å³": 18.0, "moment_μB": 0.0, "atoms_near": "Ru -1.21 1.33 1.21; W 1.93 -1.39 0.87; N 1.68 0.26 1.97; Ru -0.09 -0.45 2.66; N -1.17 -2.15 -1.32; N 0.16 2.23 -2.04; N 1.34 -2.69 -0.61; W -1.79 1.57 -1.94; N -2.85 0.10 -1.14; Ru -0.43 -3.11 0.32; Ru 2.72 1.60 0.32; W 0.18 3.28 -0.40; N -1.09 0.07 -3.23; W 1.00 2.14 2.51; W 0.62 0.89 -3.28; Ru 2.92 0.27 -1.97; W -3.01 -1.83 -0.63"}, "moving_most_across_the_top": "the guest", "at_the_end": {"neighbours": {"Ru": {"count": 5, "shortest_Å": 2.32, "mean_Å": 2.38}, "W": {"count": 2, "shortest_Å": 2.57, "mean_Å": 2.77}}, "charge_e": -0.38, "volume_Å³": 15.5, "moment_μB": 0.0}, "jump_Å": 3.13, "neighbours_left_behind": 5, "other_atoms_that_moved_over_1_Å": ["N 1.1"], "band": [[0.0, 0.0], [0.1, 0.05], [0.1, 0.16], [0.2, 0.15], [0.6, 0.65], [1.1, 1.01], [1.9, 0.56], [2.6, 0.15], [3.1, -0.11], [3.1, 0.0], [3.1, -0.13]], "other_bands'_tops_eV": ["1.04", "1.05", "1.07", "1.07", "1.84 (unfinished)"], "moved_with_spin": false, "rise_in_the_cell's_pressure_from_start_to_top_GPa": 1.64}}, {"cell": 1, "solution_energy_eV": {"r²SCAN": -1.28, "PBEsol": -1.39, "RPBE": -0.89}, "barrier_eV": {"r²SCAN": 1.14, "PBEsol": 1.04, "RPBE": 0.94}, "top_over_the_element_eV": {"r²SCAN": -0.14, "PBEsol": -0.35, "RPBE": 0.05}, "end_over_start_eV": {"r²SCAN": 0.59, "PBEsol": 0.79, "RPBE": 0.35}, "log10_of_the_hop's_rate_per_s": {"100 °C": {"r²SCAN": -2.5, "PBEsol": -1.2, "RPBE": 0.3, "spread": 2.8}, "400 °C": {"r²SCAN": 4.6, "PBEsol": 5.3, "RPBE": 6.1, "spread": 1.5}}, "in_r²SCAN": {"start's_distance_from_the_void_Å": 0.6, "at_the_start": {"neighbours": {"N": {"count": 2, "shortest_Å": 1.69, "mean_Å": 1.7}, "Ru": {"count": 3, "shortest_Å": 2.21, "mean_Å": 2.43}}, "charge_e": 1.49, "volume_Å³": 9.8, "moment_μB": 0.0, "atoms_near": "N -0.94 -0.44 -1.34; N 1.11 -1.29 -0.02; Ru 0.53 2.12 -0.34; Ru -1.16 0.79 1.85; Ru 0.86 -0.07 -2.62; N -2.72 0.81 0.48; Ru -1.20 1.43 -2.39; N 0.64 1.17 2.80; W -2.95 -0.58 -1.16; W 3.00 -1.01 -0.63; N 0.39 -1.96 2.57; W 1.02 -2.94 1.06; N 3.17 0.39 0.84; Ru 1.19 -2.56 -1.82; N -2.70 -1.86 0.81; W 2.26 1.77 1.90; W -2.30 2.54 -0.44; Ru -1.16 -1.94 -2.76; W -1.59 -2.16 2.40"}, "host_atoms_displaced_over_1_Å_at_the_start": {}, "rise_in_the_cell's_pressure_on_insertion_GPa": 1.03, "estimated_change_at_a_relaxed_volume_eV": {"solution_energy": -0.02, "barrier": -0.03}, "at_the_top": {"neighbours": {"N": {"count": 2, "shortest_Å": 1.7, "mean_Å": 1.94}, "Ru": {"count": 3, "shortest_Å": 2.12, "mean_Å": 2.43}, "W": {"count": 1, "shortest_Å": 2.6, "mean_Å": 2.6}}, "charge_e": 0.9, "volume_Å³": 12.0, "moment_μB": 0.0, "atoms_near": "N 0.30 -1.58 0.54; Ru -0.56 1.98 0.54; N -1.72 -0.76 -1.10; Ru 0.00 -0.45 -2.17; W 2.25 -1.30 0.02; N 2.40 0.16 1.47; Ru -2.00 1.21 -1.80; Ru 0.64 2.21 -2.01; Ru 0.41 -2.89 -1.23; W 1.41 1.52 2.51; Ru -2.08 0.50 2.60; N -0.23 0.85 3.33; N 0.91 3.00 1.47; N 3.27 -0.27 -1.24; W 0.16 -3.23 1.59"}, "moving_most_across_the_top": "the guest", "at_the_end": {"neighbours": {"Ru": {"count": 3, "shortest_Å": 2.18, "mean_Å": 2.22}, "W": {"count": 2, "shortest_Å": 2.44, "mean_Å": 2.74}}, "charge_e": -0.16, "volume_Å³": 15.6, "moment_μB": 0.0}, "jump_Å": 2.2, "neighbours_left_behind": 3, "other_atoms_that_moved_over_1_Å": [], "band": [[0.0, 0.0], [0.5, 0.48], [1.1, 1.06], [1.4, 0.95], [1.9, 0.87], [2.2, 0.58], [2.2, 0.35]], "other_bands'_tops_eV": ["1.06", "1.06", "1.14", "3.16 (unfinished)"], "moved_with_spin": false, "rise_in_the_cell's_pressure_from_start_to_top_GPa": 0.7}}, {"cell": 2, "solution_energy_eV": {"r²SCAN": -0.77, "PBEsol": -1.04, "RPBE": -0.51}, "barrier_eV": {"r²SCAN": 0.91, "PBEsol": 1.05, "RPBE": 0.94}, "top_over_the_element_eV": {"r²SCAN": 0.14, "PBEsol": 0.01, "RPBE": 0.43}, "end_over_start_eV": {"r²SCAN": 0.4, "PBEsol": 0.85, "RPBE": 0.59}, "log10_of_the_hop's_rate_per_s": {"100 °C": {"r²SCAN": 0.6, "PBEsol": -1.2, "RPBE": 0.2, "spread": 1.8}, "400 °C": {"r²SCAN": 6.4, "PBEsol": 5.3, "RPBE": 6.1, "spread": 1.1}}, "in_r²SCAN": {"start's_distance_from_the_void_Å": 0.3, "at_the_start": {"neighbours": {"Ru": {"count": 6, "shortest_Å": 2.24, "mean_Å": 2.49}, "W": {"count": 2, "shortest_Å": 2.43, "mean_Å": 2.47}}, "charge_e": -0.44, "volume_Å³": 12.5, "moment_μB": 0.0, "atoms_near": "Ru -1.02 -0.83 1.81; Ru 1.61 0.53 1.52; Ru 1.57 -1.25 -1.12; W -0.61 0.12 -2.35; W -0.56 1.96 1.48; Ru 1.21 2.01 -1.12; N -1.78 -1.34 -1.52; Ru -0.74 -2.61 -0.28; N 1.35 0.42 -2.35; Ru -2.74 0.06 -0.54; N -2.28 1.84 0.41; Ru 1.47 -2.32 1.43; Ru -1.58 2.52 -1.44; N 3.01 -1.65 0.27"}, "host_atoms_displaced_over_1_Å_at_the_start": {"N": 1}, "rise_in_the_cell's_pressure_on_insertion_GPa": 0.67, "estimated_change_at_a_relaxed_volume_eV": {"solution_energy": -0.01, "barrier": -0.03}, "at_the_top": {"neighbours": {"Ru": {"count": 7, "shortest_Å": 2.17, "mean_Å": 2.43}, "W": {"count": 1, "shortest_Å": 2.94, "mean_Å": 2.94}}, "charge_e": -0.15, "volume_Å³": 12.5, "moment_μB": 0.0, "atoms_near": "Ru -2.16 0.01 -0.10; Ru 1.53 1.49 -0.38; Ru 1.49 -1.63 -0.33; Ru -0.03 -1.23 2.03; Ru -0.08 1.53 1.93; Ru -0.85 -1.59 -1.96; Ru 2.31 0.04 1.80; W -0.61 2.85 -0.37; Ru 1.40 -0.24 -2.79; N -3.06 -1.62 0.29; Ru -2.58 0.21 2.46; N 3.08 -0.81 -1.64"}, "moving_most_across_the_top": "the guest", "at_the_end": {"neighbours": {"Ru": {"count": 7, "shortest_Å": 2.19, "mean_Å": 2.46}, "W": {"count": 1, "shortest_Å": 2.9, "mean_Å": 2.9}}, "charge_e": -0.12, "volume_Å³": 12.4, "moment_μB": 0.0}, "jump_Å": 2.32, "neighbours_left_behind": 4, "other_atoms_that_moved_over_1_Å": ["Ru 1.3"], "band": [[0.0, 0.0], [0.0, 0.15], [0.3, 0.2], [1.1, 0.42], [1.6, 0.83], [1.9, 0.86], [2.2, 0.57], [2.3, 0.19]], "other_bands'_tops_eV": ["0.86", "0.86", "1.02 (unfinished)", "1.02 (unfinished)"], "moved_with_spin": false, "rise_in_the_cell's_pressure_from_start_to_top_GPa": 0.71}}, {"cell": 2, "solution_energy_eV": {"r²SCAN": -0.45, "PBEsol": -0.42, "RPBE": -0.21}, "barrier_eV": {"r²SCAN": 0.6, "PBEsol": 0.23, "RPBE": 0.41}, "top_over_the_element_eV": {"r²SCAN": 0.15, "PBEsol": -0.19, "RPBE": 0.21}, "end_over_start_eV": {"r²SCAN": 0.51, "PBEsol": 0.25, "RPBE": 0.36}, "log10_of_the_hop's_rate_per_s": {"100 °C": {"r²SCAN": 4.8, "PBEsol": 9.8, "RPBE": 7.3, "spread": 5.0}, "400 °C": {"r²SCAN": 8.7, "PBEsol": 11.4, "RPBE": 10.1, "spread": 2.7}}, "in_r²SCAN": {"start's_distance_from_the_void_Å": 2.3, "at_the_start": {"neighbours": {"Ru": {"count": 7, "shortest_Å": 2.15, "mean_Å": 2.36}, "W": {"count": 1, "shortest_Å": 3.07, "mean_Å": 3.07}}, "charge_e": -0.06, "volume_Å³": 11.8, "moment_μB": 0.0, "atoms_near": "Ru 1.17 0.40 1.75; Ru -0.20 -1.94 -0.92; Ru -1.27 1.49 -1.08; Ru -1.33 1.35 1.57; Ru 2.38 -0.68 -0.37; Ru -0.92 -1.41 1.86; Ru 1.51 1.86 -0.86; N 1.12 1.01 -2.60; W -0.41 -0.31 -3.03; N -3.03 0.63 0.53; Ru 1.18 -2.80 1.15; N -2.24 0.21 -2.36; N 0.92 -1.82 -2.59"}, "host_atoms_displaced_over_1_Å_at_the_start": {}, "rise_in_the_cell's_pressure_on_insertion_GPa": 2.45, "estimated_change_at_a_relaxed_volume_eV": {"solution_energy": -0.11, "barrier": 0.01}, "at_the_top": {"neighbours": {"Ru": {"count": 6, "shortest_Å": 2.26, "mean_Å": 2.52}, "W": {"count": 1, "shortest_Å": 2.33, "mean_Å": 2.33}}, "charge_e": -0.16, "volume_Å³": 12.4, "moment_μB": 0.0, "atoms_near": "Ru 1.59 -0.76 1.42; Ru 0.37 1.80 1.32; W -1.94 -0.62 -1.14; N 0.38 2.28 -0.61; Ru 1.54 -1.22 -1.41; N -0.92 -2.29 -0.48; Ru -1.62 -1.53 1.40; Ru 0.82 1.24 -2.20; Ru -2.38 1.30 0.90; N 2.98 -0.39 -0.16; W 0.56 -3.04 0.64; Ru -0.35 0.01 3.16; Ru -1.41 2.96 -0.93; N -3.56 0.20 -0.31"}, "moving_most_across_the_top": "the guest", "at_the_end": {"neighbours": {"Ru": {"count": 4, "shortest_Å": 2.29, "mean_Å": 2.32}, "W": {"count": 1, "shortest_Å": 2.35, "mean_Å": 2.35}}, "charge_e": -0.11, "volume_Å³": 12.4, "moment_μB": 0.0}, "jump_Å": 2.73, "neighbours_left_behind": 5, "other_atoms_that_moved_over_1_Å": ["N 1.5"], "band": [[0.0, 0.0], [0.1, 0.5], [0.3, 0.25], [0.5, 0.22], [0.9, 0.27], [1.3, 0.24], [1.6, 0.16], [1.9, 0.24], [2.4, 0.52], [2.7, 0.46]], "other_bands'_tops_eV": ["1.31", "1.33", "1.46", "0.52 (to no well)", "1.31 (unfinished)", "1.36 (unfinished)"], "moved_with_spin": false, "rise_in_the_cell's_pressure_from_start_to_top_GPa": -0.14}}, {"cell": 3, "took_the_site_of_a_host_atom": "N", "solution_energy_eV": {"r²SCAN": -1.13, "PBEsol": -1.01, "RPBE": -0.68}, "barrier_eV": {"r²SCAN": 1.16, "PBEsol": 1.11, "RPBE": 1.02}, "top_over_the_element_eV": {"r²SCAN": 0.03, "PBEsol": 0.1, "RPBE": 0.34}, "end_over_start_eV": {"r²SCAN": 0.86, "PBEsol": 0.58, "RPBE": 0.73}, "log10_of_the_hop's_rate_per_s": {"100 °C": {"r²SCAN": -2.8, "PBEsol": -2.0, "RPBE": -0.9, "spread": 1.9}, "400 °C": {"r²SCAN": 4.4, "PBEsol": 4.9, "RPBE": 5.5, "spread": 1.1}}, "host_settled_in_another_run_by_eV": {"r²SCAN": 0.2}, "in_r²SCAN": {"start's_distance_from_the_void_Å": 3.1, "at_the_start": {"neighbours": {"N": {"count": 1, "shortest_Å": 1.76, "mean_Å": 1.76}, "Ru": {"count": 4, "shortest_Å": 2.31, "mean_Å": 2.36}, "W": {"count": 1, "shortest_Å": 3.08, "mean_Å": 3.08}}, "charge_e": 0.53, "volume_Å³": 13.0, "moment_μB": 0.0, "atoms_near": "N -0.31 -0.82 -1.52; Ru 0.26 2.29 -0.04; Ru 1.72 -1.44 0.56; Ru -1.15 0.43 2.03; Ru -1.06 -2.04 0.79; Ru 0.49 -2.69 -1.39; W 0.51 -1.36 2.72; N 3.08 -0.25 -0.98; Ru -1.99 -1.91 -1.85; N 2.01 2.27 -1.36; N -1.63 2.88 0.61; N -1.47 1.37 -2.72; W 0.33 2.20 -2.58; N 0.95 0.49 3.26; Ru -3.30 -0.58 0.78; N -3.36 0.98 -0.57; Ru -0.59 -0.29 -3.51; W -2.16 2.57 -1.26"}, "host_atoms_displaced_over_1_Å_at_the_start": {"N": 1, "Ru": 1}, "rise_in_the_cell's_pressure_on_insertion_GPa": 2.08, "estimated_change_at_a_relaxed_volume_eV": {"solution_energy": -0.1, "barrier": -0.05}, "at_the_top": {"neighbours": {"Ru": {"count": 5, "shortest_Å": 2.24, "mean_Å": 2.45}, "W": {"count": 2, "shortest_Å": 2.66, "mean_Å": 2.9}}, "charge_e": -0.21, "volume_Å³": 16.1, "moment_μB": 0.0, "atoms_near": "Ru -0.43 2.04 -0.81; Ru 0.98 -2.04 0.10; Ru -1.94 0.28 1.28; Ru -1.66 -1.73 -0.43; W -0.44 -1.59 2.09; N -1.14 -1.41 -2.32; Ru 2.09 -0.33 2.06; N -0.63 0.37 2.92; W 0.33 2.10 2.30; N 1.26 1.93 -2.17; N 2.73 -0.54 -1.92; W 3.26 -0.88 -0.11; N 0.33 3.40 0.82; N -2.39 2.57 -0.20"}, "moving_most_across_the_top": "the guest", "at_the_end": {"neighbours": {"Ru": {"count": 4, "shortest_Å": 2.28, "mean_Å": 2.36}, "W": {"count": 3, "shortest_Å": 2.51, "mean_Å": 2.66}}, "charge_e": -0.41, "volume_Å³": 15.0, "moment_μB": 0.0}, "jump_Å": 1.99, "neighbours_left_behind": 2, "other_atoms_that_moved_over_1_Å": [], "band": [[0.0, 0.0], [0.0, 0.25], [0.3, 0.81], [0.8, 1.16], [1.2, 1.2], [1.8, 1.0], [1.8, 1.11], [2.0, 1.06], [2.0, 0.9]], "other_bands'_tops_eV": ["1.35", "3.50 (unfinished)", "2.50 (unfinished)"], "moved_with_spin": false, "rise_in_the_cell's_pressure_from_start_to_top_GPa": 0.59}}, {"cell": 3, "doubts": ["Some of these results are doubtful; see the notes after them."], "solution_energy_eV": {"r²SCAN": -0.88, "PBEsol": -0.83, "RPBE": -0.69}, "barrier_eV": {"r²SCAN": 1.01, "PBEsol": 0.85, "RPBE": 0.83}, "top_over_the_element_eV": {"r²SCAN": 0.13, "PBEsol": 0.02, "RPBE": 0.14}, "end_over_start_eV": {"r²SCAN": 0.48, "PBEsol": 0.28, "RPBE": 0.46}, "log10_of_the_hop's_rate_per_s": {"100 °C": {"r²SCAN": -0.7, "PBEsol": 1.4, "RPBE": 1.7, "spread": 2.4}, "400 °C": {"r²SCAN": 5.6, "PBEsol": 6.8, "RPBE": 6.9, "spread": 1.3}}, "host_settled_by_eV": {"r²SCAN": 0.34}, "in_r²SCAN": {"start's_distance_from_the_void_Å": 2.5, "at_the_start": {"neighbours": {"Ru": {"count": 6, "shortest_Å": 2.23, "mean_Å": 2.28}}, "charge_e": -0.1, "volume_Å³": 12.4, "moment_μB": 0.0, "atoms_near": "Ru 0.31 0.58 2.13; Ru -1.96 0.68 -0.84; Ru 0.65 0.56 -2.13; Ru 2.04 1.07 0.02; Ru 1.18 -1.85 -0.71; Ru -1.59 -1.33 1.09; N -0.51 -2.60 -0.05; N -1.60 2.49 -0.02; N -2.84 0.27 1.12; W -0.46 3.02 1.44; N -2.59 -0.56 -2.26"}, "host_atoms_displaced_over_1_Å_at_the_start": {"N": 1, "Ru": 1}, "rise_in_the_cell's_pressure_on_insertion_GPa": 3.36, "estimated_change_at_a_relaxed_volume_eV": {"solution_energy": -0.26, "barrier": 0.02}, "at_the_top": {"neighbours": {"Ru": {"count": 6, "shortest_Å": 2.18, "mean_Å": 2.36}, "W": {"count": 1, "shortest_Å": 2.44, "mean_Å": 2.44}}, "charge_e": -0.28, "volume_Å³": 11.8, "moment_μB": 0.0, "atoms_near": "Ru 2.13 -0.45 -0.01; Ru 0.10 -0.88 2.09; Ru 0.41 -0.78 -2.09; Ru -2.17 -0.44 -0.53; W -0.92 1.71 1.47; Ru -0.77 1.98 -1.41; Ru 1.39 2.22 0.14; N -2.35 1.57 0.16; Ru 0.63 -2.91 -0.46; W 1.90 1.38 -2.21; Ru 2.13 0.87 2.27; Ru -1.72 -2.67 1.12; N -3.01 -1.10 1.20"}, "moving_most_across_the_top": "the guest", "at_the_end": {"neighbours": {"Ru": {"count": 6, "shortest_Å": 2.17, "mean_Å": 2.37}, "W": {"count": 1, "shortest_Å": 2.28, "mean_Å": 2.28}}, "charge_e": -0.38, "volume_Å³": 12.4, "moment_μB": 0.0}, "jump_Å": 2.25, "neighbours_left_behind": 3, "other_atoms_that_moved_over_1_Å": ["Ru 1.0"], "band": [[0.0, 0.0], [0.2, 0.26], [0.7, 0.62], [1.3, 0.9], [1.6, 0.72], [1.7, 0.54], [1.8, 0.58], [2.0, 0.64], [2.2, 0.31]], "other_bands'_tops_eV": ["0.96", "1.22 (unfinished)", "1.23 (unfinished)", "1.27 (unfinished)", "1.31 (unfinished)", "1.38 (unfinished)"], "moved_with_spin": false, "rise_in_the_cell's_pressure_from_start_to_top_GPa": -0.18}, "notes_on_the_results": {"doubts": ["The host settled by 0.3 eV around this guest, so its cell is no longer quite the one that other guests met."]}}], "run_times": ["a search for paths on the learned potential PET-MAD-S 1.6 (109 atoms): 4,956 s on 16 vCPUs (Intel Xeon).", "r²SCAN relaxations and elastic bands in our DFT code, for a guest in a void, 17 runs (109 atoms): 53 to 124 s each on one H100.", "searches for saddles and their ends with a learned potential, and not DFT, 8 runs (109 atoms): 78 to 149 s each on one shared H100.", "a search for paths on the learned potential PET-MAD-S 1.6, 3 runs (109 atoms): 1,230 to 2,295 s each on 4 vCPUs (AMD EPYC, Intel Xeon).", "searches for lower electronic states, and single points in r²SCAN, PBEsol and RPBE, in our DFT code, 8 runs (108 to 109 atoms): 35 to 130 s each on one H100.", "r²SCAN relaxation of an element's crystal in our DFT code (4 atoms): 27 s on 8 vCPUs (AMD EPYC).", "PBEsol relaxation of an element's crystal in our DFT code (4 atoms): 21 s on 8 vCPUs (AMD EPYC).", "RPBE relaxation of an element's crystal in our DFT code (4 atoms): 36 s on 8 vCPUs (AMD EPYC).", "searches for lower electronic states, and single points in r²SCAN, PBEsol and RPBE, in our DFT code, 2 runs (108 atoms): 39 to 40 s each on one H200."]}